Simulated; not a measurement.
{"material": "amorphous SiO₂/largely crystalline HfO₂ with an oxide layer of Ce, at 10.9×10¹⁴ cations/cm²", "family": "thinner and thicker dipole layers between amorphous silica and largely crystalline hafnia", "design": {"dopant": "Ce", "codopant": null, "share": 50, "cations": 12}, "added_cations_1e14_per_cm2": {"Ce": 10.88}, "method": "Learned potentials made this structure. NEP89 quenched the two films, and PET-MAD relaxed them, and then, with every mass set to 25 u, melted the middle of the stack at 5000 K, held it at 3200 K for 4.5 ps, cooled it to 1400 K in 9 ps and then to 100 K, and relaxed it. r²SCAN at 500 eV (PAW, Γ point, dipole correction) then relaxed it for up to 12 steps, towards 0.12 eV/Å. Atoms tagged 0 stayed where the potentials put them, and those tagged 2 moved as one body. The undoped stacks' and crystalline oxides' values were calculated beforehand in the DFT code, with the same PAW files. A threshold shift is the vacuum step of a blank, which is the same stack with a layer of HfO₂, less this stack's. The blank's layer has as many cations as this one. What HSE06 adds to the blank is taken from a blank with eight. No cell was tested for whether bonds still join the silica to the hafnia.", "check_against_measurements": "At this dose the method failed its check. With La, Al and Y, mean shifts from the blank were 0.37 V off, where predicting no shift gives 0.29, though the three came out in the measured order. From the stack with no layer, which wasn't the check's zero, they were 0.20 V off. The measured values were interpolated or scaled from other doses, and the other elements and quantities are unchecked at this one. No measured shift was compared for Ce.", "limits": "There is no silicon channel, gate metal or fixed charge, and the layer was put at the interface by hand. The potentials have no explicit long-range electrostatics. PET-MAD's energies favour large dipoles more than r²SCAN's do, so it probably exaggerates differences between layers. The slab's free faces can set its gap. The melt's height is fixed by an assumed volume for each oxide, which the added thickness mostly repeats.", "note": "This is one small glass. Its step scatters from glass to glass by 0.6 to 1.2 V, depending on the layer, so only the mean of many is a prediction. A state's shares are as the DFT code divides it among the atoms, and another division would give other shares.", "zero_of_the_shifts": "The blank only adds HfO₂ to HfO₂, which should shift nothing, yet its vacuum step lies 0.41 ± 0.05 V from that of the stack with no layer, for an unknown cause. So the zero of these shifts is unsure by about that much, and those from the blank were mostly more negative than the measured ones.", "threshold_shift_of_all_cells_V": {"mean": -0.742, "standard_error": 0.063, "cells": 125, "mean_from_the_stack_with_no_layer": -0.341}, "r2SCAN": {"vacuum_step_hafnia_less_silica_eV": -1.067, "slab_gap_eV": 1.167, "highest_filled_state_shares": {"Si": 0.01, "O": 0.92, "Hf": 0.03, "Ce": 0.04}, "lowest_empty_state_shares": {"Si": 0.0, "O": 0.04, "Hf": 0.0, "Ce": 0.96}, "threshold_shift_V": -0.658, "largest_force_left_eV_per_angstrom": 0.138, "dopants": {"Ce": {"effective_coordination_number": 5.36, "oxygen_bond_angstrom": 2.258, "share_of_its_oxygens_on_Si": 0.4, "share_of_its_oxygens_on_Hf": 0.47}}, "Si_O_Si_bridges": 40, "oxygens_on_one_Si": 16, "O_O_bonds": 0}, "structure_from_the_learned_potentials": {"cell_angstrom": [10.5, 10.5, 31.0], "elements": "Si Si O O O O Si Si O Si Si Si O O Si O O O O O Si Si Si O Si Si O O Si Si O Si O O O O O Si Si O O O O O O O O O O O Si O Si O O O Si O O O Si O O O O O O O O Si Si O O O O O O O O Hf Hf O Hf Hf O O Hf O O Hf Hf O O O Hf O O O O O O O Hf O O Hf Hf Hf Hf O O Hf Hf O O O Hf Hf O O O O O O Hf O O Hf Hf O O O O Hf O O Hf O O O Hf O Hf O Ce O Ce O Ce O Ce Ce O O O O O O O O O O O O Ce O O Ce Ce Ce O O O O O O Ce Ce Ce O", "tags": "010100010111011111010101011000001110111100011011101101011010000110011010122222112222222112211212121211111112222112212221112122121212211111221111111111111111111111111111111111111111", "positions_angstrom": [[0.085, 1.847, 6.285], [1.466, 8.746, 9.395], [5.733, 1.923, 8.948], [10.464, 4.116, 12.127], [9.48, 2.924, 5.654], [9.494, 8.159, 6.225], [8.336, 3.964, 6.281], [0.193, 10.169, 11.797], [6.788, 7.422, 5.995], [3.215, 4.324, 10.978], [6.811, 2.003, 10.17], [10.176, 2.526, 12.616], [6.843, 3.628, 5.706], [7.088, 5.78, 10.224], [3.74, 8.922, 10.843], [2.977, 3.578, 12.404], [6.53, 5.25, 12.836], [0.634, 6.141, 17.3], [8.656, 5.58, 6.177], [3.637, 3.409, 17.705], [0.212, 9.227, 6.576], [0.196, 4.838, 10.664], [4.4, 2.756, 8.553], [2.358, 1.154, 16.884], [8.275, 7.118, 6.657], [8.29, 6.802, 9.864], [0.39, 9.032, 10.624], [4.267, 8.167, 5.214], [3.259, 9.254, 5.964], [3.869, 7.798, 8.332], [1.657, 8.867, 5.853], [5.261, 3.991, 5.967], [6.693, 0.774, 11.195], [8.136, 8.06, 10.874], [9.34, 9.71, 12.557], [4.216, 2.88, 5.342], [4.285, 7.173, 13.925], [5.888, 0.068, 12.388], [8.211, 8.572, 12.412], [3.516, 3.213, 9.815], [1.594, 2.156, 5.736], [10.28, 0.24, 6.089], [2.362, 7.375, 8.76], [9.095, 2.01, 15.938], [0.004, 1.303, 11.528], [8.092, 7.309, 8.277], [8.318, 1.804, 9.592], [4.459, 10.095, 11.728], [6.526, 3.38, 10.95], [3.715, 9.208, 7.535], [2.653, 2.704, 16.634], [4.677, 8.139, 9.73], [5.203, 6.975, 5.893], [1.317, 3.655, 16.649], [8.313, 3.641, 7.861], [8.382, 7.462, 13.57], [6.701, 8.778, 16.823], [0.012, 2.103, 7.887], [9.773, 6.134, 10.242], [4.516, 6.73, 7.333], [3.172, 1.799, 6.013], [5.078, 5.465, 5.267], [3.427, 1.845, 7.624], [1.809, 5.115, 10.598], [10.202, 3.687, 9.685], [3.462, 0.288, 5.457], [4.916, 3.97, 7.58], [6.725, 9.218, 12.79], [2.934, 7.955, 11.824], [9.313, 2.744, 8.755], [6.179, 4.936, 11.295], [0.502, 9.185, 8.195], [6.754, 9.65, 20.393], [4.306, 4.334, 23.973], [1.829, 2.578, 25.731], [4.638, 6.083, 25.785], [9.888, 2.576, 25.786], [1.829, 6.081, 25.732], [0.852, 2.389, 13.752], [6.77, 0.896, 21.593], [3.195, 9.58, 24.258], [7.078, 9.582, 25.73], [5.783, 7.829, 25.36], [0.532, 4.326, 25.361], [4.306, 0.831, 23.974], [1.778, 7.831, 23.772], [0.531, 7.827, 25.359], [2.393, 1.288, 19.79], [7.922, 1.309, 19.854], [0.534, 0.826, 25.361], [8.446, 9.579, 24.258], [8.274, 6.151, 22.121], [2.993, 6.037, 22.172], [9.558, 0.828, 23.973], [1.66, 4.344, 21.588], [7.028, 7.827, 23.773], [2.515, 9.293, 18.462], [1.829, 9.578, 25.731], [4.82, 0.572, 20.95], [7.08, 6.082, 25.732], [9.997, 2.259, 18.431], [8.399, 4.31, 20.331], [1.661, 7.698, 21.519], [5.745, 2.685, 21.603], [5.776, 4.557, 19.844], [6.834, 7.806, 21.671], [9.489, 6.133, 20.386], [3.194, 6.083, 24.258], [5.781, 0.829, 25.36], [4.637, 9.579, 25.785], [7.076, 2.578, 25.73], [9.973, 4.256, 17.579], [8.177, 1.451, 17.568], [9.889, 6.077, 25.783], [1.778, 4.33, 23.775], [2.567, 7.046, 19.889], [8.445, 2.576, 24.259], [8.445, 6.078, 24.258], [4.635, 2.583, 25.786], [0.305, 4.455, 19.681], [6.056, 8.24, 18.183], [8.016, 7.561, 20.055], [9.556, 4.325, 23.974], [2.444, 9.57, 21.949], [3.195, 2.582, 24.258], [7.028, 0.829, 23.774], [8.22, 2.484, 22.144], [5.78, 4.331, 25.362], [1.68, 0.97, 21.642], [7.025, 4.331, 23.775], [5.785, 5.981, 21.963], [1.778, 0.832, 23.773], [9.556, 7.828, 23.971], [4.324, 6.023, 20.518], [7.728, 7.634, 16.298], [10.449, 8.149, 20.46], [6.9, 4.312, 21.653], [0.456, 2.711, 21.8], [4.307, 7.831, 23.971], [9.888, 9.577, 25.785], [9.518, 2.59, 20.426], [2.946, 2.596, 22.1], [8.897, 9.543, 20.111], [10.431, 0.454, 20.625], [7.825, 3.415, 14.994], [2.82, 5.667, 15.6], [1.638, 4.579, 14.352], [0.803, 8.6, 15.567], [5.028, 0.654, 15.942], [3.273, 2.711, 15.106], [4.579, 9.496, 19.428], [2.587, 5.658, 17.812], [4.579, 5.221, 11.004], [8.68, 2.543, 13.175], [2.66, 9.735, 9.904], [7.949, 3.655, 17.558], [8.225, 9.589, 22.18], [5.537, 8.9, 15.669], [3.294, 10.331, 14.606], [8.914, 5.914, 18.299], [9.588, 4.846, 15.546], [6.444, 2.142, 16.171], [9.336, 10.099, 18.223], [1.484, 10.116, 12.773], [9.914, 7.154, 15.586], [5.458, 1.044, 13.59], [3.052, 4.397, 20.113], [6.194, 6.913, 14.336], [2.395, 8.241, 13.941], [4.285, 2.499, 19.84], [6.468, 5.252, 15.819], [4.907, 0.792, 18.228], [4.541, 6.185, 18.385], [0.891, 6.548, 13.87], [0.469, 5.995, 21.806], [4.923, 7.968, 20.938], [1.072, 0.108, 18.244], [6.786, 5.631, 17.945], [2.894, 1.367, 13.276], [7.171, 10.319, 16.867]]}, "structure_after_r2SCAN": {"cell_angstrom": [10.5, 10.5, 31.0], "elements": "Si Si O O O O Si Si O Si Si Si O O Si O O O O O Si Si Si O Si Si O O Si Si O Si O O O O O Si Si O O O O O O O O O O O Si O Si O O O Si O O O Si O O O O O O O O Si Si O O O O O O O O Hf Hf O Hf Hf O O Hf O O Hf Hf O O O Hf O O O O O O O Hf O O Hf Hf Hf Hf O O Hf Hf O O O Hf Hf O O O O O O Hf O O Hf Hf O O O O Hf O O Hf O O O Hf O Hf O Ce O Ce O Ce O Ce Ce O O O O O O O O O O O O Ce O O Ce Ce Ce O O O O O O Ce Ce Ce O", "tags": "010100010111011111010101011000001110111100011011101101011010000110011010122222112222222112211212121211111112222112212221112122121212211111221111111111111111111111111111111111111111", "positions_angstrom": [[0.085, 1.847, 6.285], [1.476, 8.722, 9.378], [5.733, 1.923, 8.948], [10.605, 4.067, 12.101], [9.48, 2.924, 5.654], [9.494, 8.159, 6.225], [8.336, 3.964, 6.281], [0.256, 10.091, 11.773], [6.788, 7.422, 5.995], [3.256, 4.316, 10.95], [6.829, 1.941, 10.142], [10.332, 2.446, 12.49], [6.843, 3.628, 5.706], [7.153, 5.68, 10.101], [3.737, 8.868, 10.827], [3.043, 3.6, 12.39], [6.638, 5.229, 12.684], [0.866, 5.954, 16.912], [8.656, 5.58, 6.177], [3.891, 3.062, 17.537], [0.212, 9.227, 6.576], [0.252, 4.826, 10.638], [4.4, 2.756, 8.553], [2.558, 0.907, 16.72], [8.275, 7.118, 6.657], [8.33, 6.758, 9.831], [0.424, 8.934, 10.628], [4.267, 8.167, 5.214], [3.259, 9.254, 5.964], [3.869, 7.798, 8.332], [1.657, 8.867, 5.853], [5.261, 3.991, 5.967], [6.703, 0.676, 11.121], [8.148, 7.98, 10.876], [9.37, 9.693, 12.509], [4.216, 2.88, 5.342], [4.397, 7.11, 13.716], [5.945, -0.028, 12.339], [8.272, 8.513, 12.402], [3.519, 3.163, 9.829], [1.594, 2.156, 5.736], [10.28, 0.24, 6.089], [2.362, 7.375, 8.76], [9.306, 1.604, 15.673], [0.18, 1.218, 11.416], [8.092, 7.309, 8.277], [8.337, 1.767, 9.571], [4.485, 10.01, 11.727], [6.545, 3.3, 10.954], [3.715, 9.208, 7.535], [2.846, 2.458, 16.484], [4.688, 8.111, 9.722], [5.203, 6.975, 5.893], [1.538, 3.428, 16.493], [8.313, 3.641, 7.861], [8.482, 7.402, 13.552], [6.782, 8.469, 16.74], [0.012, 2.103, 7.887], [9.822, 6.115, 10.221], [4.516, 6.73, 7.333], [3.172, 1.799, 6.013], [5.078, 5.465, 5.267], [3.427, 1.845, 7.624], [1.862, 5.103, 10.536], [10.194, 3.665, 9.706], [3.462, 0.288, 5.457], [4.916, 3.97, 7.58], [6.785, 9.147, 12.773], [2.909, 7.896, 11.778], [9.313, 2.744, 8.755], [6.231, 4.877, 11.174], [0.502, 9.185, 8.195], [6.957, 9.228, 20.289], [4.577, 3.899, 23.738], [2.1, 2.144, 25.496], [4.91, 5.648, 25.55], [10.159, 2.141, 25.55], [2.101, 5.646, 25.496], [0.985, 2.282, 13.645], [6.975, 0.47, 21.402], [3.467, 9.145, 24.023], [7.349, 9.147, 25.494], [6.054, 7.394, 25.124], [0.803, 3.891, 25.125], [4.577, 0.396, 23.739], [2.049, 7.396, 23.537], [0.802, 7.392, 25.124], [2.705, 0.552, 19.539], [8.152, 0.789, 19.633], [0.805, 0.392, 25.126], [8.718, 9.144, 24.023], [8.565, 5.729, 21.863], [3.269, 5.64, 21.936], [9.829, 0.393, 23.738], [1.961, 3.97, 21.365], [7.3, 7.392, 23.537], [2.971, 8.724, 17.794], [2.1, 9.144, 25.496], [5.032, 0.165, 20.85], [7.351, 5.647, 25.497], [10.2, 1.996, 18.252], [8.882, 3.875, 20.099], [1.912, 7.287, 21.34], [6.067, 2.318, 21.217], [6.21, 4.291, 19.595], [7.122, 7.396, 21.464], [9.802, 5.79, 20.123], [3.466, 5.648, 24.023], [6.052, 0.395, 25.125], [4.909, 9.145, 25.55], [7.347, 2.144, 25.495], [10.207, 3.979, 17.434], [8.44, 1.098, 17.32], [10.16, 5.642, 25.548], [2.049, 3.895, 23.54], [2.922, 6.8, 19.7], [8.716, 2.142, 24.024], [8.717, 5.643, 24.022], [4.907, 2.148, 25.551], [0.81, 4.474, 19.212], [6.16, 7.984, 18.114], [8.302, 7.199, 19.829], [9.827, 3.891, 23.739], [2.729, 9.133, 21.723], [3.467, 2.147, 24.023], [7.299, 0.394, 23.538], [8.466, 2.053, 21.917], [6.052, 3.896, 25.126], [1.934, 0.518, 21.384], [7.297, 3.896, 23.54], [6.082, 5.526, 21.778], [2.05, 0.397, 23.538], [9.828, 7.394, 23.736], [4.657, 5.622, 20.334], [7.738, 7.263, 16.216], [10.769, 7.771, 20.187], [7.287, 3.923, 21.387], [0.769, 2.354, 21.419], [4.578, 7.397, 23.736], [10.159, 9.142, 25.55], [9.728, 2.0, 20.231], [3.21, 2.148, 21.819], [9.13, 9.156, 19.895], [10.627, 0.032, 20.518], [8.004, 3.117, 14.846], [3.119, 5.447, 15.49], [1.769, 4.472, 14.306], [0.862, 8.548, 15.675], [5.16, 0.384, 15.903], [3.435, 2.504, 14.949], [4.66, 9.076, 19.359], [2.764, 5.43, 17.723], [4.636, 5.191, 10.915], [8.809, 2.407, 12.955], [2.667, 9.721, 9.908], [8.194, 3.326, 17.331], [8.55, 9.127, 21.954], [5.6, 8.632, 15.614], [3.426, 10.17, 14.492], [9.15, 5.63, 18.047], [9.78, 4.576, 15.362], [6.698, 1.784, 16.088], [9.661, 9.735, 17.992], [1.52, 10.021, 12.789], [9.988, 6.95, 15.534], [5.543, 0.954, 13.544], [3.383, 4.02, 19.928], [6.263, 6.682, 14.247], [2.518, 8.152, 13.931], [4.478, 2.04, 19.635], [6.662, 4.885, 15.578], [5.129, 0.436, 18.115], [4.797, 5.792, 18.184], [1.017, 6.489, 13.894], [0.735, 5.584, 21.586], [5.202, 7.536, 20.8], [1.37, -0.612, 17.686], [6.985, 5.253, 17.702], [2.991, 1.248, 13.178], [7.397, 9.949, 16.731]]}, "run_times": ["melt and quench of 2 cells with the learned potential PET-MAD, 64 runs (180 atoms): 2,544 to 5,465 s each on 4 vCPUs (AMD EPYC, Intel Xeon).", "r²SCAN relaxation, 127 runs (180 atoms): 558 to 12,392 s each on 16 vCPUs (AMD EPYC, Intel Xeon).", "HSE06 single point, 4 runs (180 atoms): 775 to 987 s each on 16 vCPUs (AMD EPYC, Intel Xeon)."]}